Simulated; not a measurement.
{"formula": "TiPt2Zn2", "space_group": "Cmmm", "property": "optical response and colour of a metal", "method": {"name": "r²SCAN", "program": "dft", "known_error": "In our tests on 21 metals, its reflectance near 633 nm missed the measured one by 4 percentage points in the median, but by 19 to 28 in copper, TiN and AuAl₂, and in an earlier test by 38 in VN."}, "notes": ["The spectrum is that of independent particles, without local fields or spin–orbit coupling. The free electrons' damping isn't calculated, but taken as 0.1 eV. The transitions between bands are smeared by 0.1 eV, and their lifetimes, which would smooth peaks and dips, are left out.", "A reflectance is a flat surface's at normal incidence, and the colour is that of its mirror reflection in daylight. They and ε are means over polarisations. The film is free-standing and has that mean ε, and the sunlight is AM1.5G. The sphere is far smaller than the wavelength, and a value for a range is a mean over photon energy. The dip is the lowest clear local minimum from 390 to 750 nm, and its place is only rough.", "The lowest plasmon is taken as the first energy at which ε₁ rises through zero with an ε₂ under 2, or under 5 if that zero is sharp. The strongest peak of energy loss can lie far higher. Over 8 eV ε₁ often grazes zero, so the plasmon can be many eV wide, and another zero could have counted. Its energy hasn't been tested against measurement."], "structure": {"cell": {"a": 3.893, "b": 13.642, "c": 2.749}, "sites": [["Ti", "2a", 0, 0, 0], ["Pt", "4j", 0, 0.3928, 0.5], ["Zn", "4i", 0, 0.1965, 0]], "relaxed_in": "r²SCAN", "starting_structure": "a calculated one from the Alexandria database"}, "values": {"unscreened_plasma_energy_of_free_electrons_eV": 5.33, "least_unscreened_plasma_energy_over_polarisations_eV": 3.55, "polarisation_of_plasmon_and_onset": "along a", "lowest_plasmon_eV": 13.38, "interband_onset_eV": null, "reflectance_percent": {"450 nm": 44, "550 nm": 46, "633 nm": 54, "650 nm": 55}, "permittivity_at_633_nm": {"ε1": -2.7, "ε2": 16}, "dip_in_reflectance": {"wavelength_nm": 410, "reflectance_percent": 44}, "interband_ε2": {"0.5 eV": 25, "0.75 eV": 37, "1 eV": 28, "1.25 eV": 27, "1.5 eV": 26, "2 eV": 15, "3 eV": 14, "5 eV": 12}, "plasmonic_quality_−ε1/ε2_at_633_nm": 0.17, "colour_CIELAB": {"L*": 75, "a*": 4, "b*": 4, "C*": 6}, "sunlight_absorbed_by_an_opaque_piece_percent": 42, "daylight_through_a_10_nm_film_percent": 32, "width_of_hyperbolic_range_eV": 0.0, "absorption_of_a_small_sphere_in_water_um2_per_um3": {"400 to 700 nm": 15, "700 to 1350 nm": 5.6}, "mean_interband_ε2_from_800_to_2500_nm": 30}, "ground_state": {"method": "r²SCAN", "program": "dft", "energy_above_hull_meV_per_atom": 95, "magnetic_order": "none"}, "notes_on_the_results": {"notes": ["The free electrons' plasma energy is 5.33 eV (6.4 along a, 3.6 along b and 5.6 along c). The plasmon is given for light polarised along a, where the crystal conducts best. That polarisation's ε₁ first rises through zero at 2.22 eV, but with an ε₂ of 8.4 that is too damped to count as a plasmon. The lowest zero that is sharp, or has little loss, is the plasmon at 13.38 eV.", "Up to 8 eV, the mean ε₂ of the transitions between bands has local peaks of 37 at 0.8 eV and 17 at 3.6 eV. For light polarised along a, the ε₂ of the transitions between bands is already over 1 at 0.3 eV, the lowest energy that is looked at, so no onset is given. A clear window, in which it stays under 1 just above the plasmon, is looked for only where the plasmon lies under 5 eV.", "At 633 nm, by axis, ε is −4.5 + 9.2i along a, −11 + 26i along b and 7.2 + 13i along c. Depending on the polarisation, it reflects 54% along a, 66% along b and 41% along c, a contrast of 26 points by the unrounded values.", "The absorption of a small sphere of it in water has no strong, clear peak between 0.5 and 5 eV, but rises to 45 μm² per μm³ by 5 eV. The sphere's plasmon needs ε₁ near −3.5 and a small ε₂.", "From 0.47 eV to 2.69 eV, ε₁ is negative for one polarisation and positive for another, and that is the widest of several such stretches. But to count as hyperbolic it has to be larger in size than ε₂ in both, and no such range is 0.05 eV wide. Within that stretch it comes nearest at 0.64 eV, where ε is −61 + 68i along a, 27 + 43i along b and −50 + 20i along c."]}, "run_times": {"this_property": ["r²SCAN single point with independent-particle optics (5 atoms, 768 k-points, 77 bands, k·p interpolation between the k-points): 74 s on 4 vCPUs (Intel Xeon)."]}}